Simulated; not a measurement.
{"formula": "Rb3Nd2SmO6", "space_group": "C2/m", "property": "band gap", "method": {"name": "HSE06, without phonons or spin–orbit coupling", "program": "our DFT code", "known_error": "In our tests on crystals other than halides to which it gave 4 to 6 eV, HSE06 missed 14 measured band gaps by 0.4 eV on average, nearly always too narrow, and 28 edges of absorption by as much, either way."}, "notes": ["Real 4f levels can lie within the gap, and absorb light below it.", "Coordinates of k are in the reciprocal axes of the conventional cell.", "The remaining notes are on the crystal's structure and ground state.", "Nd and Sm are calculated as trivalent, with their 4f electrons held in the core, so those moments and levels are left out. Their PAW files are pslibrary's, regenerated with an added f projector that was set by agreement with VASP.", "Sm's empty 4f level may really lie below the conduction band, and narrow the gap."], "values": {"band_gap_eV": 4.86, "gap_type": "indirect", "valence_top_at": "Γ", "conduction_bottom_at": "zone-boundary point k = (0, 1, 0)", "least_direct_gap_eV": 4.93, "least_direct_gap_at": "zone-boundary point k = (0.5, 0.5, −0.5)"}, "structure": {"cell": {"a": 6.278, "b": 10.874, "c": 6.88, "beta": 107.71}, "sites": [["Rb", "2a", 0, 0, 0], ["Rb", "4g", 0, 0.3339, 0], ["Nd", "4h", 0, 0.1667, 0.5], ["Sm", "2d", 0, 0.5, 0.5], ["O", "4i", 0.2314, 0, 0.6816], ["O", "8j", 0.2251, 0.3354, 0.6816]], "relaxed_in": "r²SCAN", "starting_structure": "a calculated one from the Alexandria database"}, "ground_state": {"method": "r²SCAN", "program": "our DFT code", "energy_above_hull_meV_per_atom": 1, "band_gap_eV": 3.87, "magnetic_order_without_4f_moments": "none"}, "run_times": {"this_property": ["Our DFT code, HSE06 single point with band energies (12 atoms, 3×3×3 k-mesh, bands at 8 k-points): 55 s on 16 vCPUs (AMD EPYC)."]}}